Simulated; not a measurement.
{"formula": "YSc5Ga6", "space_group": "Immm", "property": "Bader charges", "method": {"name": "r²SCAN, with Bader's analysis of the density", "program": "our DFT code", "known_error": "In our tests on over 100 crystals, our DFT code's and VASP's mean charges of an element differed by 0.01 e in the median, and by about 0.3 e at most, in perchlorates, where our DFT code's match a calculation with all the electrons."}, "notes": ["Sites are numbered by element in the order of the structure's list, and are given only where an element's atoms differ by 0.05 e or more.", "A Bader charge is not an oxidation state: in a salt it's usually smaller, and in an alloy it also counts how the atoms share the space.", "Our own script averages the atoms' charges, and gives any maximum of the density on a bond between two like atoms of a non-metal or metalloid to those atoms.", "Electrons between the atoms, as in an electride, count as an atom's unless the density has a maximum there."], "structure": {"cell": {"a": 4.794, "b": 6.717, "c": 14.374}, "sites": [["Y", "2a", 0, 0, 0], ["Sc", "2d", 0.5, 0, 0.5], ["Sc", "4i", 0, 0, 0.3311], ["Sc", "4j", 0.5, 0, 0.163], ["Ga", "4h", 0, 0.2328, 0.5], ["Ga", "8l", 0, 0.2582, 0.1709]], "relaxed_in": "r²SCAN", "starting_structure": "a calculated one from the Alexandria database"}, "values": {"mean_charges_e": {"Y": 1.37, "Sc": 1.37, "Ga": -1.37}, "charges_of_unlike_sites_e": {"Ga1": -1.42, "Ga2": -1.35}, "mean_basin_volumes_Å3": {"Y": 16.3, "Sc": 12.4, "Ga": 25.5}}, "ground_state": {"method": "r²SCAN", "program": "our DFT code", "energy_above_hull_meV_per_atom": 77, "magnetic_order": "none"}, "run_times": {"this_property": ["Our DFT code, r²SCAN single point with Bader charges (12 atoms, 432 k-points): 12 s on 16 vCPUs (AMD EPYC)."]}}